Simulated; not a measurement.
{"material": "amorphous SiO₂/largely crystalline HfO₂ with an oxide layer of 50% Mg and 50% Zr", "family": "dipole layers between amorphous silica and largely crystalline hafnia", "design": {"dopant": "Zr", "codopant": "Mg", "share": 50}, "added_cations_1e14_per_cm2": {"Mg": 3.63, "Zr": 3.63}, "method": "Learned potentials made this structure. NEP89 quenched the two films, and PET-MAD relaxed them, and then, with every mass set to 25 u, melted the middle of the stack at 5000 K, held it at 3200 K for 4.5 ps, cooled it to 1400 K in 9 ps and then to 100 K, and relaxed it. r²SCAN at 500 eV (PAW, Γ point, dipole correction) then relaxed it for up to 12 steps, towards 0.12 eV/Å. Atoms tagged 0 stayed where the potentials put them, and those tagged 2 moved as one body. The undoped stacks' and crystalline oxides' values were calculated beforehand in the DFT code, with the same PAW files. A threshold shift is the vacuum step of a blank, which is the same stack with a layer of HfO₂, less this stack's.", "check_against_measurements": "This method missed its check: for six elements, differences between mean shifts were 0.32 V off, where 0.25 was allowed and predicting no change gives 0.44. That supports a large change's direction, and not its size. The other quantities are unchecked. No measured shift was compared for Zr.", "limits": "There is no silicon channel, gate metal or fixed charge, and the layer was put at the interface by hand. The potentials have no explicit long-range electrostatics. PET-MAD's energies favour large dipoles more than r²SCAN's do, so it probably exaggerates differences between layers. The slab's free faces can set its gap. The melt's height is fixed by an assumed volume for each oxide, which the added thickness mostly repeats.", "note": "This is one small glass. Its step scatters from glass to glass by 0.6 to 1.2 V, depending on the layer, so only the mean of many is a prediction. A state's shares are as the DFT code divides it among the atoms, and another division would give other shares.", "zero_of_the_shifts": "The blank only adds HfO₂ to HfO₂, which should shift nothing, yet its vacuum step lies 0.26 ± 0.05 V from that of the stack with no layer, for an unknown cause. So the zero of these shifts is unsure by about that much, and those from the blank were mostly more negative than the measured ones. This layer's mean shift is negative from the blank and positive from the stack with no layer, so the calculation doesn't show which way it moves a threshold.", "threshold_shift_of_all_cells_V": {"mean": -0.186, "standard_error": 0.068, "cells": 127, "mean_from_the_stack_with_no_layer": 0.075}, "r2SCAN": {"vacuum_step_hafnia_less_silica_eV": -0.715, "slab_gap_eV": 3.944, "highest_filled_state_shares": {"O": 0.95, "Si": 0.0, "Hf": 0.04, "Zr": 0.0, "Mg": 0.0}, "lowest_empty_state_shares": {"O": 0.37, "Si": 0.01, "Hf": 0.16, "Zr": 0.45, "Mg": 0.01}, "threshold_shift_V": -0.707, "largest_force_left_eV_per_angstrom": 0.054, "dopants": {"Mg": {"effective_coordination_number": 3.82, "oxygen_bond_angstrom": 2.011, "share_of_its_oxygens_on_Si": 0.5, "share_of_its_oxygens_on_Hf": 0.56}, "Zr": {"effective_coordination_number": 5.21, "oxygen_bond_angstrom": 2.072, "share_of_its_oxygens_on_Si": 0.42, "share_of_its_oxygens_on_Hf": 0.47}}, "Si_O_Si_bridges": 40, "oxygens_on_one_Si": 16, "O_O_bonds": 0}, "structure_from_the_learned_potentials": {"cell_angstrom": [10.5, 10.5, 29.0], "elements": "O O Si O O O O O O Si Si O Si Si Si O O O Si O O O Si O O O Si Si O O Si O O O Si O Si O O Si O O O O O Si O Si O Si Si O O Si Si Si O O O O O Si O O O O Si Si O O O O Hf Hf O Hf O O Hf O Hf O O Hf Hf O Hf O Hf O O O O O O Hf O O O O O Hf O Hf O O Hf Hf O O Hf O O O O O O O O O Hf O O O O Hf O O Hf Hf Hf O O Hf O Hf Hf O O O O O Hf O Zr O Zr O O Mg O O Zr O O O Mg O Mg O O O Mg Zr", "tags": "10000100011111010100010000011110100100011101110110011100100100010010101011121212111122212122221111112211112121212221212212112212111122222222112211111111111111111111", "positions_angstrom": [[5.318, 4.541, 10.311], [2.27, 1.735, 8.567], [4.449, 5.534, 6.37], [8.019, 7.15, 5.377], [8.524, 3.012, 6.602], [0.563, 4.398, 10.641], [5.318, 6.712, 5.629], [0.569, 9.319, 8.817], [6.514, 10.289, 7.867], [2.778, 0.788, 9.771], [3.906, 9.925, 13.243], [5.825, 8.478, 9.922], [1.065, 10.389, 12.212], [9.812, 8.669, 15.854], [6.81, 8.898, 8.685], [7.118, 4.361, 13.192], [5.598, 1.404, 6.004], [8.35, 9.012, 9.355], [6.651, 0.181, 6.269], [6.735, 7.722, 7.575], [9.37, 0.597, 8.021], [8.793, 4.324, 15.387], [8.494, 4.187, 7.714], [1.124, 5.967, 8.493], [9.398, 8.479, 7.068], [2.342, 7.92, 7.346], [1.857, 1.486, 6.98], [9.465, 4.235, 10.284], [4.0, 1.509, 10.557], [10.127, 8.39, 19.719], [7.568, 2.934, 12.498], [7.057, 4.287, 8.415], [6.533, 6.734, 15.602], [2.818, 5.676, 6.276], [5.484, 4.293, 8.759], [3.954, 3.718, 12.218], [4.62, 2.615, 6.502], [8.17, 0.663, 5.832], [8.886, 5.684, 7.298], [5.748, 7.953, 11.483], [4.043, 1.052, 13.083], [2.841, 5.621, 10.623], [1.88, 10.378, 6.748], [4.982, 9.126, 12.326], [1.926, 6.487, 13.584], [1.283, 5.746, 10.102], [4.791, 5.529, 7.965], [8.6, 2.961, 16.208], [7.24, 7.708, 11.978], [1.972, 9.331, 7.981], [1.638, 6.504, 7.026], [8.942, 5.791, 10.393], [3.05, 6.816, 16.077], [4.209, 5.089, 11.332], [9.27, 1.555, 6.698], [6.573, 7.714, 5.955], [0.81, 7.105, 10.88], [0.367, 1.914, 6.421], [4.869, 4.063, 5.77], [8.305, 1.858, 13.404], [4.868, 2.918, 8.104], [9.285, 6.987, 6.416], [3.149, 9.836, 8.973], [4.738, 6.614, 11.823], [9.59, 3.572, 8.742], [6.321, 9.27, 5.483], [4.562, 2.167, 11.956], [9.541, 9.507, 8.324], [1.56, 0.596, 10.84], [3.066, 2.214, 6.182], [6.159, 2.257, 11.921], [0.346, 6.641, 6.024], [6.521, 1.75, 18.115], [10.236, 1.756, 18.398], [10.253, 0.415, 19.949], [3.179, 0.712, 22.086], [0.801, 0.967, 13.421], [8.429, 9.804, 21.607], [8.397, 9.629, 19.371], [6.678, 7.399, 23.62], [1.463, 5.926, 15.295], [10.2, 3.151, 19.842], [10.236, 5.701, 19.938], [1.204, 2.062, 15.122], [10.179, 5.96, 22.097], [3.175, 4.586, 23.571], [8.432, 3.295, 23.193], [10.28, 7.036, 15.933], [4.93, 8.547, 23.191], [8.898, 3.318, 17.794], [1.43, 7.076, 21.805], [4.928, 1.83, 21.8], [4.929, 7.078, 21.802], [3.177, 9.836, 23.554], [6.702, 5.662, 19.982], [8.44, 4.51, 19.495], [1.433, 2.873, 17.907], [9.233, 8.734, 17.407], [4.224, 8.614, 17.439], [3.166, 3.205, 19.771], [10.177, 7.398, 23.62], [3.179, 5.959, 22.097], [3.189, 0.47, 19.926], [1.419, 4.298, 19.501], [1.497, 3.936, 15.016], [3.118, 5.672, 19.939], [6.678, 5.962, 22.094], [4.949, 9.564, 19.384], [10.183, 2.145, 23.613], [8.483, 5.988, 18.062], [8.429, 8.55, 23.192], [7.16, 2.264, 16.253], [8.434, 4.554, 21.614], [1.433, 1.83, 21.795], [1.424, 9.801, 21.607], [6.785, 3.21, 19.473], [6.681, 9.842, 23.563], [6.709, 8.515, 18.958], [4.934, 9.802, 21.608], [10.184, 4.588, 23.571], [1.436, 9.493, 19.582], [3.179, 2.142, 23.62], [4.884, 0.518, 17.956], [4.928, 5.892, 18.062], [4.924, 4.552, 21.614], [4.928, 3.295, 23.195], [2.712, 1.163, 16.034], [6.679, 4.588, 23.565], [4.982, 4.412, 19.458], [10.22, 6.989, 18.22], [3.198, 1.816, 18.312], [3.245, 8.397, 19.772], [8.428, 7.079, 21.803], [10.181, 0.71, 22.087], [6.679, 2.148, 23.616], [1.429, 8.545, 23.191], [6.679, 0.713, 22.088], [3.181, 7.396, 23.623], [10.178, 9.84, 23.562], [8.43, 1.83, 21.8], [1.368, 5.67, 17.9], [1.508, 0.304, 18.018], [1.432, 3.294, 23.193], [1.429, 4.55, 21.612], [3.159, 6.911, 18.253], [0.759, 9.448, 15.588], [7.825, 5.747, 14.43], [6.617, 0.389, 19.93], [4.818, 3.022, 17.905], [2.358, 7.442, 12.076], [9.301, 6.496, 13.261], [9.916, 1.916, 16.034], [2.518, 9.621, 16.448], [2.422, 9.438, 12.577], [8.41, 0.729, 18.158], [8.801, 9.173, 14.752], [6.7, 6.77, 17.973], [3.915, 9.333, 14.745], [9.138, 0.166, 13.606], [10.21, 9.499, 12.117], [1.52, 8.266, 17.883], [8.567, 3.285, 11.218], [4.809, 7.675, 15.687], [9.254, 7.392, 11.598]]}, "structure_after_r2SCAN": {"cell_angstrom": [10.5, 10.5, 29.0], "elements": "O O Si O O O O O O Si Si O Si Si Si O O O Si O O O Si O O O Si Si O O Si O O O Si O Si O O Si O O O O O Si O Si O Si Si O O Si Si Si O O O O O Si O O O O Si Si O O O O Hf Hf O Hf O O Hf O Hf O O Hf Hf O Hf O Hf O O O O O O Hf O O O O O Hf O Hf O O Hf Hf O O Hf O O O O O O O O O Hf O O O O Hf O O Hf Hf Hf O O Hf O Hf Hf O O O O O Hf O Zr O Zr O O Mg O O Zr O O O Mg O Mg O O O Mg Zr", "tags": "10000100011111010100010000011110100100011101110110011100100100010010101011121212111122212122221111112211112121212221212212112212111122222222112211111111111111111111", "positions_angstrom": [[5.379, 4.515, 10.316], [2.27, 1.735, 8.567], [4.449, 5.534, 6.37], [8.019, 7.15, 5.377], [8.524, 3.012, 6.602], [0.63, 4.331, 10.62], [5.318, 6.712, 5.629], [0.569, 9.319, 8.817], [6.514, 10.289, 7.867], [2.823, 0.789, 9.76], [4.091, 9.814, 13.136], [5.825, 8.39, 9.86], [1.219, 10.264, 12.184], [10.024, 8.202, 15.579], [6.81, 8.898, 8.685], [7.296, 4.166, 13.242], [5.598, 1.404, 6.004], [8.345, 9.024, 9.341], [6.651, 0.181, 6.269], [6.735, 7.722, 7.575], [9.37, 0.597, 8.021], [9.2, 3.856, 15.172], [8.494, 4.187, 7.714], [1.124, 5.967, 8.493], [9.398, 8.479, 7.068], [2.342, 7.92, 7.346], [1.857, 1.486, 6.98], [9.527, 4.206, 10.28], [4.076, 1.482, 10.521], [10.388, 7.812, 19.432], [7.704, 2.771, 12.468], [7.057, 4.287, 8.415], [6.856, 6.41, 15.535], [2.818, 5.676, 6.276], [5.484, 4.293, 8.759], [4.06, 3.635, 12.211], [4.62, 2.615, 6.502], [8.17, 0.663, 5.832], [8.886, 5.684, 7.298], [5.847, 7.865, 11.411], [4.181, 0.946, 13.043], [2.926, 5.502, 10.509], [1.88, 10.378, 6.748], [5.188, 9.124, 12.188], [2.2, 6.092, 13.279], [1.345, 5.678, 10.084], [4.791, 5.529, 7.965], [8.852, 2.46, 15.881], [7.337, 7.588, 11.868], [1.972, 9.331, 7.981], [1.638, 6.504, 7.026], [9.037, 5.763, 10.339], [3.291, 6.527, 15.743], [4.244, 5.021, 11.333], [9.27, 1.555, 6.698], [6.573, 7.714, 5.955], [0.922, 7.042, 10.864], [0.367, 1.914, 6.421], [4.869, 4.063, 5.77], [8.463, 1.664, 13.318], [4.868, 2.918, 8.104], [9.285, 6.987, 6.416], [3.149, 9.836, 8.973], [4.767, 6.585, 11.781], [9.59, 3.572, 8.742], [6.321, 9.27, 5.483], [4.674, 2.092, 11.928], [9.541, 9.507, 8.324], [1.639, 0.575, 10.848], [3.066, 2.214, 6.182], [6.272, 2.163, 11.876], [0.346, 6.641, 6.024], [6.811, 1.232, 17.799], [10.476, 1.175, 18.06], [10.508, -0.158, 19.606], [3.453, 0.139, 21.74], [1.018, 0.754, 13.456], [8.703, 9.23, 21.261], [8.658, 9.078, 19.057], [6.952, 6.826, 23.274], [1.729, 5.558, 14.992], [10.53, 2.571, 19.48], [10.512, 5.13, 19.581], [1.577, 1.797, 15.179], [10.453, 5.386, 21.751], [3.449, 4.012, 23.224], [8.706, 2.722, 22.847], [10.408, 6.537, 15.607], [5.204, 7.973, 22.845], [9.133, 2.756, 17.494], [1.704, 6.502, 21.458], [5.202, 1.257, 21.454], [5.204, 6.505, 21.456], [3.451, 9.263, 23.208], [6.962, 5.112, 19.62], [8.691, 3.962, 19.154], [1.661, 2.316, 17.371], [9.51, 8.236, 17.148], [4.48, 8.14, 17.189], [3.364, 2.639, 19.37], [10.452, 6.825, 23.274], [3.453, 5.386, 21.751], [3.459, -0.099, 19.559], [1.679, 3.758, 19.127], [1.972, 3.609, 14.794], [3.373, 5.106, 19.593], [6.952, 5.389, 21.748], [5.214, 9.03, 19.07], [10.457, 1.572, 23.267], [8.743, 5.447, 17.724], [8.703, 7.976, 22.846], [7.393, 1.806, 15.938], [8.708, 3.981, 21.268], [1.707, 1.256, 21.449], [1.699, 9.228, 21.26], [7.04, 2.671, 19.169], [6.955, 9.268, 23.217], [6.971, 7.97, 18.677], [5.208, 9.229, 21.262], [10.458, 4.014, 23.225], [1.685, 8.936, 19.257], [3.453, 1.569, 23.274], [5.201, 0.001, 17.646], [5.168, 5.357, 17.724], [5.199, 3.978, 21.268], [5.202, 2.722, 22.849], [3.076, 0.651, 15.8], [6.954, 4.015, 23.219], [5.23, 3.873, 19.112], [10.475, 6.446, 17.918], [3.504, 1.238, 17.937], [3.497, 7.825, 19.475], [8.702, 6.505, 21.456], [10.455, 0.137, 21.741], [6.953, 1.575, 23.27], [1.703, 7.972, 22.845], [6.953, 0.14, 21.742], [3.456, 6.822, 23.277], [10.452, 9.266, 23.216], [8.704, 1.256, 21.454], [1.641, 5.152, 17.526], [1.733, -0.238, 17.686], [1.706, 2.721, 22.847], [1.703, 3.977, 21.266], [3.429, 6.397, 17.946], [1.014, 8.859, 15.262], [8.219, 5.43, 14.445], [6.901, -0.151, 19.601], [5.091, 2.496, 17.582], [2.519, 7.36, 11.976], [9.477, 6.27, 13.119], [10.12, 1.363, 15.701], [2.745, 9.067, 16.15], [2.608, 9.324, 12.472], [8.671, 0.183, 17.826], [9.009, 8.85, 14.562], [6.951, 6.25, 17.683], [4.172, 9.009, 14.54], [9.442, 0.085, 13.772], [10.389, 9.354, 12.076], [1.755, 7.717, 17.579], [8.662, 3.219, 11.201], [5.125, 7.323, 15.434], [9.363, 7.352, 11.578]]}, "run_times": ["melt and quench of 2 cells with the learned potential PET-MAD, 64 runs (164 atoms): 2,145 to 4,724 s each on 4 vCPUs (AMD EPYC, Intel Xeon).", "r²SCAN relaxation, 127 runs (164 atoms): 98 to 1,416 s each on 16 vCPUs (AMD EPYC, Intel Xeon).", "HSE06 single point, 4 runs (164 atoms): 370 to 740 s each on 16 vCPUs (AMD EPYC, Intel Xeon)."]}